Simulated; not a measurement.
{"formula": "NaAuBr4·2H2O", "space_group": "Pnma", "property": "electric field gradients and quadrupole couplings", "method": {"name": "r²SCAN+rVV10", "program": "dft", "known_error": "These runs use's own PAW data, which differ from the ground state's."}, "notes": ["The gradients are for atoms at rest. Vzz is the tensor's principal value of largest size. A coupling is the size of eQVzz/h, for the isotope's tabulated quadrupole moment Q (Stone, IAEA, INDC(NDS)-0833, 2021). A site's number counts its element's sites in the structure's order.", "Spin–orbit coupling is left out, which can move the gradients at and beside Au. In our tests it moved some heavy elements' by next to nothing, and Bi's in Bi₂Se₃ by over half.", "Our tests had no ²H. Where water or a CH₃, NH₃ or NH₄ group turns, a measured coupling is an average, and can be far smaller.", "The remaining notes are on the crystal's structure and ground state.", "In our tests on compounds of Rh, Ir, Pd, Pt or Au with oxygen or a halogen, the gap in r²SCAN+rVV10 was typically 30 to 50% narrower than HSE06's, which may itself be too wide."], "structure": {"cell": {"a": 13.219, "b": 7.041, "c": 9.282}, "sites": [["Na", "4c", 0.0111, 0.25, 0.0655], ["Au", "4c", 0.0643, 0.25, 0.5175], ["O", "8d", 0.1149, 0.0008, 0.9687], ["H", "8d", 0.1442, 0.4642, 0.8767], ["H", "8d", 0.172, -0.0419, 0.0258], ["Br", "4c", 0.1741, 0.25, 0.3044], ["Br", "4c", 0.2145, 0.25, 0.6739], ["Br", "4c", 0.412, 0.25, 0.1332], ["Br", "4c", 0.4563, 0.25, 0.7689]], "relaxed_in": "r²SCAN+rVV10", "starting_structure": "a measured one from the Crystallography Open Database"}, "values": {"sites": {"Na": {"Vzz_1e21_V_per_m2": 1.18, "asymmetry": 0.09, "isotope": "23Na", "quadrupole_coupling_size_MHz": 2.97, "highest_NQR_line_MHz": 1.49}, "Au": {"Vzz_1e21_V_per_m2": -2.07, "asymmetry": 0.4, "Vzz_axis": "towards a neighbouring Br", "isotope": "197Au", "quadrupole_coupling_size_MHz": 27.4, "highest_NQR_line_MHz": 14.0}, "O": {"Vzz_1e21_V_per_m2": -14.7, "asymmetry": 0.8, "isotope": "17O", "quadrupole_coupling_size_MHz": 9.08, "highest_NQR_line_MHz": 2.48}, "H1": {"Vzz_1e21_V_per_m2": 3.9, "asymmetry": 0.12, "isotope": "2H", "quadrupole_coupling_size_MHz": 0.27, "highest_NQR_line_MHz": 0.21}, "H2": {"Vzz_1e21_V_per_m2": 3.88, "asymmetry": 0.12, "isotope": "2H", "quadrupole_coupling_size_MHz": 0.268, "highest_NQR_line_MHz": 0.209}, "Br1": {"Vzz_1e21_V_per_m2": 59.4, "asymmetry": 0.03, "isotope": "79Br", "quadrupole_coupling_size_MHz": 444, "highest_NQR_line_MHz": 222}, "Br2": {"Vzz_1e21_V_per_m2": 53.5, "asymmetry": 0.04, "isotope": "79Br", "quadrupole_coupling_size_MHz": 399, "highest_NQR_line_MHz": 200}, "Br3": {"Vzz_1e21_V_per_m2": 60.7, "asymmetry": 0.03, "isotope": "79Br", "quadrupole_coupling_size_MHz": 453, "highest_NQR_line_MHz": 227}, "Br4": {"Vzz_1e21_V_per_m2": 61.4, "asymmetry": 0.03, "isotope": "79Br", "quadrupole_coupling_size_MHz": 459, "highest_NQR_line_MHz": 229}}}, "ground_state": {"method": "r²SCAN+rVV10", "program": "dft", "energy_above_hull_meV_per_atom": 0, "magnetic_order": "none"}, "notes_on_the_results": {"notes": ["By Löwdin's projections in the DFT code, Au's d orbitals hold 9.36 electrons, and dxy + dx²−y² − (dxz + dyz)/2 − dz² is +0.26, with z along the axis of Vzz. These counts move charge from anions to cations, so they compare only between sites with like neighbours, and to about 0.03 electron. A positive imbalance makes Vzz more positive, but uneven p orbitals, which aren't counted, often outweigh it.", "The gradient at Au is less sure than the known error says. Those of linear gold(I) were 11 to 38% too small, and those of square-planar gold(III) up to 1.9 mm/s off, most of all where the measured one is near zero.", "The remaining notes are on the crystal's structure and ground state.", "Its volume ends 5% smaller than in the measured structure from which it began. The calculation leaves out thermal and zero-point expansion."]}, "run_times": {"this_property": ["r²SCAN+rVV10 single point with electric field gradients (48 atoms, 48 k-points): 49 s on 4 vCPUs (Intel Xeon).", "r²SCAN+rVV10 single point (48 atoms, 48 k-points): 47 s on 16 vCPUs (AMD EPYC).", "Together these used 16 vCPU-minutes."]}}